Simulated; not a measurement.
{"formula": "YPtAu2", "space_group": "Cmcm", "property": "optical response and colour of a metal", "method": {"name": "r²SCAN", "program": "dft", "known_error": "In our tests on 21 metals, its reflectance near 633 nm missed the measured one by 4 percentage points in the median, but by 19 to 28 in copper, TiN and AuAl₂, and in an earlier test by 38 in VN."}, "notes": ["The spectrum is that of independent particles, without local fields or spin–orbit coupling. The free electrons' damping isn't calculated, but taken as 0.1 eV. The transitions between bands are smeared by 0.1 eV, and their lifetimes, which would smooth peaks and dips, are left out.", "A reflectance is a flat surface's at normal incidence, and the colour is that of its mirror reflection in daylight. They and ε are means over polarisations. The film is free-standing and has that mean ε, and the sunlight is AM1.5G. The sphere is far smaller than the wavelength, and a value for a range is a mean over photon energy.", "r²SCAN puts the filled d bands of Au too high, so any transitions from them begin too low, in a true metal by some tenths of an eV.", "The lowest plasmon is taken as the first energy at which ε₁ rises through zero with an ε₂ under 2, or under 5 if that zero is sharp."], "structure": {"cell": {"a": 4.156, "b": 9.927, "c": 7.761}, "sites": [["Y", "4c", 0, 0.0627, 0.25], ["Pt", "4c", 0, 0.7667, 0.25], ["Au", "8f", 0, 0.3695, 0.0571]], "relaxed_in": "r²SCAN", "starting_structure": "a calculated one from the Alexandria database"}, "values": {"unscreened_plasma_energy_of_free_electrons_eV": 4.26, "least_unscreened_plasma_energy_over_polarisations_eV": 2.83, "polarisation_of_plasmon_and_onset": "along c", "lowest_plasmon_eV": null, "interband_onset_eV": null, "reflectance_percent": {"450 nm": 55, "550 nm": 54, "633 nm": 53, "650 nm": 53}, "permittivity_at_633_nm": {"ε1": 0.42, "ε2": 18}, "interband_ε2": {"0.5 eV": 62, "0.75 eV": 35, "1 eV": 27, "1.25 eV": 30, "1.5 eV": 24, "2 eV": 18, "3 eV": 11, "5 eV": 7.3}, "colour_CIELAB": {"L*": 78, "a*": -1, "b*": 0, "C*": 1}, "sunlight_absorbed_by_an_opaque_piece_percent": 41, "daylight_through_a_10_nm_film_percent": 25, "width_of_hyperbolic_range_eV": 0.0, "absorption_of_a_small_sphere_in_water_um2_per_um3": {"400 to 700 nm": 17, "700 to 1350 nm": 5.2}, "mean_interband_ε2_from_800_to_2500_nm": 34}, "ground_state": {"method": "r²SCAN", "program": "dft", "energy_above_hull_meV_per_atom": 78, "magnetic_order": "none"}, "notes_on_the_results": {"notes": ["The free electrons' plasma energy is 4.26 eV (4.1 along a, 2.8 along b and 5.5 along c). The plasmon is given for light polarised along c, where the crystal conducts best. That polarisation's ε₁ first rises through zero at 7.86 eV, but with an ε₂ of 3.0 that is too damped to count as a plasmon. With such a loss a zero counts only if its width is under a fifth of its energy, and this one's width is 5.84 eV. That polarisation has no plasmon up to 24 eV.", "For light polarised along c, the ε₂ of the transitions between bands is already over 1 at 0.3 eV, the lowest energy that is looked at, so no onset is given.", "At 633 nm, by axis, ε is 4.4 + 19i along a, 3.5 + 18i along b and −6.6 + 17i along c. Depending on the polarisation, it reflects 49% along a, 49% along b and 60% along c, a contrast of 11 points.", "The absorption of a small sphere of it in water has no strong, clear peak between 0.5 and 5 eV, but rises to 66 μm² per μm³ by 5 eV. The sphere's plasmon needs ε₁ near −3.5 and a small ε₂.", "From 2.96 eV to 4.20 eV, ε₁ is negative for one polarisation and positive for another, and that is the widest of several such stretches. But to count as hyperbolic it has to be larger in size than ε₂ in both, and no such range is 0.05 eV wide. Within that stretch it comes nearest at 3.76 eV, where ε is −1.4 + 9.5i along a, 1.4 + 12i along b and −2.2 + 7.2i along c."]}, "run_times": {"this_property": ["r²SCAN single point with independent-particle optics (8 atoms, 432 k-points, 216-point k-mesh for the optics, 136 bands, k·p interpolation between the k-points): 63 s on 4 vCPUs (AMD EPYC)."]}}